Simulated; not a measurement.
{"formula": "Y4IrIn", "space_group": "F-43m", "property": "phonon-limited electrical resistivity", "method": {"name": "An attempt at harmonic phonons and their coupling to the electrons by linear response in r²SCAN, without spin–orbit coupling, and then at the Boltzmann equation, whose result our own script scales to the converged plasma energy", "program": "dft", "known_error": "In our tests it gave 0.35 to 1.6 times the measured resistivities of 37 compounds, and typically 0.85 times."}, "notes": ["The DFT code relaxed the crystal again in r²SCAN, where its volume is the same. Linear response gave its harmonic phonons and their coupling to the electrons, on a mesh that stands for a supercell 14 Å wide. The electrons' smearing of 0.4 eV, with which the phonons were calculated, can hide a weak charge-density wave. For the sums over the Fermi surface, the phonons and their coupling were interpolated onto a much denser mesh.", "Spin–orbit coupling is left out, which may matter with Ir."], "caution": "Some of these results are doubtful; see the notes after them.", "structure": {"cell": {"a": 13.688}, "sites": [["Y", "16e", 0.0987, 0.0987, 0.0987], ["Y", "24f", 0.3093, 0, 0], ["Y", "24g", 0.5581, 0.25, 0.25], ["Ir", "16e", 0.8907, 0.8907, 0.8907], ["In", "16e", 0.333, 0.333, 0.333]], "relaxed_in": "r²SCAN", "starting_structure": "a calculated one from the Materials Project"}, "values": {"resistivity_300K_microohm_cm": null}, "ground_state": {"method": "r²SCAN", "program": "dft", "energy_above_hull_meV_per_atom": 7, "magnetic_order": "ferromagnetic", "kind_of_order_is_decided_in_this_method": false}, "notes_on_the_results": {"notes": ["No value is given. The ground state has moments, which a run in PBEsol didn't keep, and this calculation is of the crystal without them.", "It is a semimetal or a poor metal, with a plasma energy of 1.2 eV in r²SCAN, whose few carriers depend too much on the functional and the mesh. The run's numbers follow all the same. They may be far off.", "By the Boltzmann equation, phonons give a perfect crystal 418 μΩ cm at 300 K.", "Carriers, in r²SCAN: a plasma energy of 1.18 eV, 0.79 states per eV per atom at the Fermi level, and a root mean square speed of 0.14 × 10⁶ m/s. The density of states is averaged over much less than 0.1 eV, and a mean over that range differs from it.", "Scattering: λ = 0.64, and λ_tr = 0.65 with each collision counted by how much it turns the current. Half of λ_tr comes from phonons under 10.6 meV. The lifetime, by Drude's formula, is 8.36 fs.", "In μΩ cm, the resistivity is 1207 λ_tr over the square of the plasma energy in eV, times 0.98 for how fully 300 K excites the phonons, and times 0.76 for the rest: the current favours the states that scatter least, and the bands change within kT of the Fermi level. With only the temperature and the phonons' excitation changed, as in Ziman's formula, it rises by 0.346% per K at 300 K, and falls to 84.3 μΩ cm at 77 K, where that formula errs high. Half of the resistivity at 77 K comes from phonons under 8.9 meV.", "The mean free path, weighted by the current, is 1.88 nm. That is so short that a real crystal's resistivity would begin to saturate, below this value. A square wire 8 nm wide along an edge of the cubic cell would have 487 μΩ cm, if its walls scatter every electron diffusely. That isn't converged, so it isn't among the values.", "By Drude's formula, the resistivity is scaled from the plasma energy on the Fermi surface's mesh to the converged one. The mean free path isn't scaled, and its change with the mesh isn't given. With an eighth of the points on the mesh for the Fermi surface, the resistivity comes out 12% higher, and the wire's differs by 49%. That is usually mostly the coarser mesh's own error, and no error bar. The density of states on the mesh for the Fermi surface is 32% above the converged one, so λ is probably about as much too high. The figure that is given for the states at the Fermi level is the converged one, and not the mesh's. The phonons' own mesh wasn't refined. At q = (0.5, 0.5, 0.5) in the reciprocal axes of the cell that is given, where a distortion would double the primitive cell, the phonons are merely interpolated, so an instability there could be missed.", "The remaining notes are on the crystal's structure and ground state.", "DFT often gives a metal weak moments that the real one lacks, so this one's may not be real.", "The moments vanish in a run with spin–orbit coupling, so the magnetic order that is given may exist only without it."]}, "run_times": {"this_property": ["r²SCAN single point, 2 runs (24 atoms): 9 s (16 k-points) and 32 s (5×5×5 k-mesh) on 4 vCPUs (Intel Xeon).", "r²SCAN relaxation (24 atoms, 4×4×4 k-mesh, 3 steps): 16 s on 16 vCPUs (Intel Xeon).", "r²SCAN DFPT electron–phonon coupling with its ground state, Boltzmann resistivity and Eliashberg equations (24 atoms, 32 k-points, 4-point q-mesh, 864-point fine k- and q-mesh): 5.8 h on 60 vCPUs (Intel Xeon).", "Together these used 348 vCPU-hours."]}}